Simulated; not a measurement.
{"material": "amorphous Ge₁₅Te₇₈Se₇", "nominal_atomic_percent": {"Ge": 15.0, "Se": 7.0, "Te": 78.0}, "how_its_cells_were_made": "A learned potential (a NEP) cooled 6 melts of about 100 atoms (starting temperature 1200 K) at 0.7 K/ps, under 0.3 GPa, and another, PET-MAD, annealed them. VASP, in r²SCAN+rVV10 without spin, then relaxed each glass's atoms and volume at 0 K. The melts were cooled under a load, which was chosen to bring six trial glasses near their measured densities. So fast a quench leaves more disorder than a real glass has, and the composition may really crystallise or unmix.", "cell": "Number 2 of 6. One cell's values scatter about the glass's.", "atoms_in_the_cell": {"Ge": 15, "Se": 7, "Te": 78}, "structure": {"method": "A learned potential's quench, last relaxed in r²SCAN+rVV10 by our DFT code.", "cubic_cell_side_angstrom": 15.25, "positions_angstrom": {"Ge": [[1.3, 4.02, 12.81], [0.81, 6.42, 13.23], [9.71, 1.73, 3.81], [13.5, 0.92, 13.93], [4.24, 1.47, 12.22], [9.42, 8.39, 7.72], [11.8, 7.76, 11.0], [1.32, 5.53, 6.06], [6.66, 11.04, 6.77], [1.31, 14.21, 12.61], [13.72, 12.61, 14.4], [12.88, 4.63, 14.06], [10.07, 2.47, 0.3], [0.81, 5.64, 9.74], [9.59, 5.24, 9.76]], "Se": [[13.55, 14.61, 0.45], [3.1, 6.3, 9.4], [15.13, 7.3, 11.22], [10.03, 0.57, 1.73], [14.84, 5.77, 7.72], [14.47, 0.03, 11.94], [0.38, 3.5, 10.69]], "Te": [[2.78, 0.42, 14.12], [6.2, 10.66, 4.23], [3.42, 7.59, 2.91], [14.93, 10.33, 7.26], [6.6, 0.48, 12.51], [2.48, 3.31, 3.24], [1.61, 11.27, 5.46], [5.49, 9.21, 8.25], [4.69, 4.28, 9.62], [13.62, 1.86, 2.8], [9.66, 13.27, 4.44], [7.7, 12.08, 10.23], [5.95, 1.24, 1.04], [5.95, 9.73, 12.27], [6.01, 13.47, 7.52], [7.34, 9.32, 0.34], [3.13, 7.42, 5.72], [6.94, 6.12, 12.63], [9.2, 10.98, 7.39], [0.04, 0.13, 4.37], [10.58, 10.9, 12.52], [14.44, 13.6, 8.02], [8.2, 1.01, 9.66], [2.26, 0.54, 2.81], [8.66, 9.35, 4.1], [3.32, 1.25, 9.78], [14.38, 1.18, 8.0], [9.11, 11.16, 1.47], [1.46, 9.67, 9.4], [12.51, 11.2, 4.96], [7.46, 6.87, 6.86], [12.8, 10.86, 0.83], [11.84, 7.84, 6.95], [3.65, 11.24, 8.96], [5.89, 12.67, 12.36], [11.99, 2.45, 4.9], [12.13, 5.2, 10.43], [8.97, 4.53, 7.27], [3.23, 9.55, 12.18], [3.38, 12.12, 2.48], [5.28, 5.68, 1.41], [12.61, 12.78, 12.01], [4.57, 14.27, 5.28], [8.43, 7.37, 2.04], [12.1, 7.86, 2.74], [5.91, 2.48, 3.51], [9.54, 14.05, 10.71], [3.18, 4.05, 0.63], [11.1, 1.72, 13.23], [14.68, 8.04, 3.73], [12.54, 9.64, 9.34], [10.16, 1.23, 7.58], [5.13, 12.38, 0.24], [9.14, 5.91, 14.48], [10.91, 6.26, 4.69], [14.55, 11.38, 3.08], [14.28, 6.79, 15.07], [8.0, 3.84, 11.32], [7.19, 13.8, 1.38], [8.29, 3.91, 3.65], [11.47, 4.52, 1.16], [15.0, 5.26, 4.0], [12.12, 13.63, 6.18], [2.36, 3.08, 6.5], [2.25, 13.95, 10.22], [0.94, 11.97, 13.85], [4.98, 3.7, 6.81], [12.21, 8.68, 13.54], [9.24, 12.67, 14.36], [2.0, 13.88, 6.47], [12.22, 1.73, 9.56], [4.04, 4.08, 12.74], [15.02, 2.94, 14.81], [8.16, 0.17, 5.22], [7.66, 3.53, 15.12], [9.11, 7.81, 10.33], [3.11, 7.39, 13.97], [2.18, 9.88, 1.51]]}}, "density": {"method": "The volume that VASP's r²SCAN+rVV10 gave after the learned potential's quench.", "known_error": "It was about 4% under the measured density in 32 chalcogenide glasses and films.", "g_per_cm3": 5.43}, "thermal_conductivity": {"method": "Calculated by the harmonic theory of Allen and Feldman, in r²SCAN+rVV10 without spin, by our plane-wave PAW DFT code. That relaxed the cell's atoms again at its volume, to 0.003 eV/Å, and found its force constants by perturbation theory, at 300 eV and Γ. They were interpolated to 4×4×4 wavevectors. The long-ranged forces of the Born charges are left out in this cell, where the filled and empty levels at that k-point, which may be a defect's, lie within 0.5 eV, and the levels there are smeared by 0.05 eV. A mode's diffusivity sums its couplings to the others by the heat flux, and we gave that sum's delta function a Gaussian's standard deviation of 0.26 meV, which is four spacings of the lower half of the modes. The modes have Bose–Einstein statistics, and the structure is frozen at every temperature. Anharmonicity, the long free paths of sound waves, any electrons' heat and a film's interfaces are left out.", "known_error": "It usually reads low, and it failed its check on changes. For about 35 chalcogenide glasses and films at room temperature, it gave a median of about 0.75 of the measured value, and 0.6 to 1.15 for eight in ten. Most bulk selenides read about 0.7, as did Ge₂Sb₂Te₅, the best-measured film, while one laboratory's films and two Te-rich glasses mostly read high. It followed the changes among bulk Ge–Ga–Se glasses, but among like tellurides it did worse than assuming none. Other temperatures are unchecked, and many such glasses soften or crystallise below 600 K.", "cautions": ["Some of these results are doubtful; see the notes after them."], "at_300_k_w_per_m_k": 0.131, "along_x_y_and_z_at_300_k_w_per_m_k": [0.132, 0.128, 0.132], "by_temperature_w_per_m_k": {"100 K": 0.125, "150 K": 0.128, "200 K": 0.13, "250 K": 0.13, "300 K": 0.131, "400 K": 0.131, "500 K": 0.131, "600 K": 0.131}, "notes_on_the_results": {"cautions": ["In this cell, some interpolated modes away from Γ are imaginary, and are left out."]}}, "run_times": ["r²SCAN+rVV10 relaxation, perturbation theory and Allen–Feldman sums in our DFT code (100 atoms): 3,553 s on 16 vCPUs (AMD EPYC)."]}